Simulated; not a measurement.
{"formula": "Ba4MnSb3O12", "space_group": "Im-3m", "property": "phonon spectrum", "method": {"name": "harmonic phonons by finite displacements in r²SCAN+U", "program": "The DFT code for the forces and phonopy 4.13 for the interpolation, with our own scripts for the force constants and sums", "known_error": "In our tests on crystals that r²SCAN makes magnetic metals, the highest optical frequency at Γ, without any longitudinal shift, was typically 4% from the measured one and at worst 19% (12 crystals), but it gave a stable ferromagnet (hcp Co) a large imaginary mode in two programs."}, "notes": ["The force constants are from frozen waves at 5 distinct wavevectors, on a superlattice that is at least 14 Å across.", "Its magnetic state has less symmetry than its space group, as has any distortion that comes with it, which can split modes, and where it makes two kinds of one named point, the softer is listed.", "The electrons are smeared by 0.15 eV, which weakens any anomaly that comes from the Fermi surface.", "The sums over the modes are given whether or not the crystal survives to each temperature, and leave out anharmonicity, thermal expansion, the electrons' part and the spins' part.", "The k-points can move a metal's low modes far: in our tests a denser mesh raised one by half in one metal, and made a large imaginary one real in another.", "An instability that the Fermi surface causes between the calculated wavevectors could be missed, as could a weak one to a uniform strain.", "The Debye temperature is that of a Debye spectrum with the same mean frequency, and can lie far from the usual one, which rests on the sound waves.", "The dispersion's lines are in the reciprocal axes of the conventional cell, and run from Γ up to the wave that doubles the primitive cell. A point with * is interpolated, which is least sure for the lowest branches, and can make a real mode imaginary. The moments make some equivalent directions unlike. Each line is only one of those, and its indices don't say which.", "The values leave out spin–orbit coupling.", "The remaining notes are on the crystal's structure and ground state.", "A non-collinear magnetic order, of which none was calculated, may be lower.", "r²SCAN+U can choose the wrong magnetic order, or give one to a crystal that really has none."], "caution": "Some of these results are doubtful; see the notes after them.", "structure": {"cell": {"a": 8.305}, "sites": [["Ba", "8c", 0.25, 0.25, 0.25], ["Mn", "2a", 0, 0, 0], ["Sb", "6b", 0, 0.5, 0.5], ["O", "12d", 0.25, 0, 0.5], ["O", "12e", 0.2617, 0, 0]], "relaxed_in": "r²SCAN+U (U = 1.7 eV on Mn)", "starting_structure": "a calculated one from the Alexandria database"}, "values": {"has_imaginary_modes": false, "highest_frequency_cm-1": 630, "optical_frequencies_at_gamma_cm-1": [72, 89, 89, 89, 95, 95, 100, 100, 100, 129, 129, 129, 131, 131, 131, 157, 157, 157, 202, 202, 202, 205, 205, 205, 238, 238, 238, 243, 243, 243, 244, 244, 245, 310, 310, 310, 320, 320, 320, 341, 341, 341, 371, 374, 396, 396, 396, 488, 488, 488, 488, 497, 498, 562, 562, 562, 616], "frequencies_at_zone_boundary_cm-1": {"N": [73, 74, 75, 75, 91, 96, 96, 97, 100, 107, 108, 117, 129, 144, 148, 149, 151, 158, 160, 165, 167, 167, 169, 178, 193, 202, 206, 214, 228, 231, 233, 242, 264, 268, 274, 284, 284, 293, 302, 305, 306, 328, 334, 340, 352, 359, 360, 388, 393, 422, 452, 474, 486, 490, 498, 508, 526, 532, 563, 626], "H": [80, 80, 80, 91, 91, 91, 96, 104, 104, 104, 108, 114, 114, 114, 120, 120, 120, 123, 135, 135, 135, 165, 170, 193, 193, 193, 224, 224, 225, 231, 231, 231, 244, 244, 245, 276, 276, 276, 292, 292, 292, 295, 295, 295, 351, 351, 351, 419, 419, 419, 444, 490, 490, 491, 491, 491, 565, 565, 566, 609]}, "dispersion_cm-1": {"(ζ, 0, 0)": {"ζ = 0": [0, 0, 0, 72, 89, 89, 89, 95, 95, 100, 100, 100, 129, 129, 129, 131, 131, 131, 157, 157, 157, 202, 202, 202, 205, 205, 205, 238, 238, 238, 243, 243, 243, 244, 244, 245, 310, 310, 310, 319, 320, 320, 341, 341, 341, 371, 374, 396, 396, 396, 488, 488, 488, 488, 497, 498, 562, 562, 562, 616], "ζ = 1/2*": [63, 63, 77, 89, 89, 94, 99, 104, 104, 104, 104, 105, 120, 129, 129, 146, 146, 148, 158, 158, 169, 169, 172, 183, 206, 209, 209, 231, 231, 235, 242, 242, 255, 261, 261, 274, 275, 299, 299, 300, 315, 318, 318, 332, 343, 343, 371, 381, 411, 411, 451, 487, 490, 490, 493, 497, 530, 564, 564, 622], "ζ = 1": [80, 80, 80, 91, 91, 91, 96, 104, 104, 104, 108, 114, 114, 114, 120, 120, 120, 123, 135, 135, 135, 165, 170, 193, 193, 193, 224, 224, 225, 231, 231, 231, 244, 244, 245, 276, 276, 276, 292, 292, 292, 295, 295, 295, 351, 351, 351, 419, 419, 419, 444, 490, 490, 491, 491, 491, 565, 565, 566, 609]}, "(ζ, ζ, 0)": {"ζ = 0": [0, 0, 0, 72, 89, 89, 89, 95, 95, 100, 100, 100, 129, 129, 129, 131, 131, 131, 157, 157, 157, 202, 202, 202, 205, 205, 205, 238, 238, 238, 243, 243, 243, 244, 244, 245, 310, 310, 310, 319, 320, 320, 341, 341, 341, 371, 374, 396, 396, 396, 488, 488, 488, 488, 497, 498, 562, 562, 562, 616], "ζ = 1/4*": [45, 48, 75, 79, 87, 90, 95, 96, 96, 99, 101, 105, 130, 132, 139, 140, 141, 149, 152, 166, 169, 186, 192, 194, 195, 199, 199, 231, 232, 235, 238, 241, 244, 260, 262, 270, 300, 303, 305, 317, 321, 325, 329, 333, 338, 365, 372, 391, 397, 408, 479, 479, 485, 489, 499, 510, 529, 551, 563, 622], "ζ = 1/2": [73, 74, 75, 75, 91, 96, 96, 97, 100, 107, 109, 117, 129, 144, 149, 149, 151, 158, 160, 165, 167, 167, 169, 178, 193, 202, 206, 213, 228, 231, 233, 242, 264, 268, 274, 282, 284, 293, 302, 306, 307, 328, 334, 340, 352, 354, 363, 388, 393, 424, 448, 475, 485, 490, 499, 508, 525, 532, 563, 628]}, "(ζ, ζ, ζ)": {"ζ = 0": [0, 0, 0, 72, 89, 89, 89, 95, 95, 100, 100, 100, 129, 129, 129, 131, 131, 131, 157, 157, 157, 202, 202, 202, 205, 205, 205, 238, 238, 238, 243, 243, 243, 244, 244, 245, 310, 310, 310, 319, 320, 320, 341, 341, 341, 371, 374, 396, 396, 396, 488, 488, 488, 488, 497, 498, 562, 562, 562, 616], "ζ = 1/2*": [81, 81, 81, 87, 87, 91, 92, 92, 92, 103, 103, 103, 149, 149, 156, 156, 156, 158, 159, 159, 180, 180, 180, 191, 194, 194, 194, 209, 216, 217, 217, 261, 261, 261, 276, 277, 292, 292, 292, 324, 324, 329, 329, 329, 354, 358, 361, 395, 429, 430, 432, 478, 478, 478, 518, 518, 519, 532, 532, 630], "ζ = 1": [80, 80, 80, 91, 91, 91, 96, 104, 104, 104, 108, 114, 114, 114, 120, 120, 120, 123, 135, 135, 135, 165, 170, 193, 193, 193, 224, 224, 225, 231, 231, 231, 244, 244, 245, 276, 276, 276, 292, 292, 292, 295, 295, 295, 351, 351, 351, 419, 419, 419, 444, 490, 490, 491, 491, 491, 565, 565, 566, 609]}}, "density_of_states": {"bin_width_cm-1": 40, "percent_of_modes": [0, 5, 15, 12, 10, 9, 8, 9, 7, 4, 4, 2, 8, 3, 1, 2]}, "mean_frequency_cm-1": 262, "mean_frequency_by_element_cm-1": {"Ba": 103, "Mn": 192, "Sb": 219, "O": 331}, "debye_temperature_of_the_mean_frequency_K": 502, "widest_gap_cm-1": 43, "branch_groups": [{"branches": 59, "range_cm-1": [0, 566], "kinetic_energy_percent": {"O": 59, "Ba": 20, "Sb": 15}}, {"branches": 1, "range_cm-1": [609, 630], "kinetic_energy_percent": {"O": 91}}], "zero_point_energy_meV_per_atom": 48.7, "vibrational_free_energy_meV_per_atom": {"50 K": 48, "100 K": 46, "200 K": 33, "298 K": 11, "600 K": -96, "1000 K": -295}, "vibrational_entropy_J_per_K_mol_atoms": {"50 K": 1.9, "100 K": 7.1, "200 K": 17.4, "298 K": 25.4, "600 K": 41.4, "1000 K": 53.8}, "isochoric_heat_capacity_J_per_K_mol_atoms": {"50 K": 4.5, "100 K": 11.0, "200 K": 18.4, "298 K": 21.4, "600 K": 23.9, "1000 K": 24.6}, "isochoric_specific_heat_at_298_K_J_per_g_K": 0.368, "mean_on_site_force_constant_N_per_m": {"Ba": 99, "Mn": 127, "Sb": 432, "O": 120}, "rms_displacement_along_one_axis_at_298_K_Å": {"Ba": 0.08, "Mn": 0.072, "Sb": 0.054, "O": 0.093}, "rms_displacement_along_one_axis_at_0_K_Å": {"Ba": 0.036, "Mn": 0.042, "Sb": 0.029, "O": 0.062}}, "ground_state": {"method": "r²SCAN+U", "program": "dft", "energy_above_hull_meV_per_atom": 25, "magnetic_order": "antiferromagnetic"}, "notes_on_the_results": {"notes": ["The zone's boundary is listed only where a wave doubles the cell. The softest mode there has 64% of its kinetic energy on Ba, 25% on Sb and 10% on O, and moves the atoms mostly across the wavevector. Ba moves furthest.", "It's calculated as a metal, without LO–TO splitting, so if the real crystal has a gap, the top of each band of modes may be too low.", "The forces are those of its calculated antiferromagnetic order at 0 K.", "The remaining notes are on the crystal's structure and ground state.", "The crystal comes out as a metal with its U, which suits insulators: a U favours moments, and an order of charges or orbitals that would open a gap can be missed."]}, "run_times": {"this_property": ["r²SCAN+U single point, 87 runs (spin-polarised): from 52 s (40 atoms, 108 k-points) to 6.0 min (80 atoms, 54 k-points) on 16 vCPUs (AMD EPYC), summing to 5.4 h.", "phonopy, phonon spectrum and thermal properties from given force constants (20 atoms): 3 s on 4 vCPUs (Intel Xeon).", "phonopy, phonon density of states from given force constants (20 atoms): 3 s on 4 vCPUs (Intel Xeon).", "phonopy, phonon dispersion from given force constants (20 atoms): 2 s on 4 vCPUs (Intel Xeon).", "Together these used 86 vCPU-hours."]}}